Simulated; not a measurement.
{"formula": "La5Ni2Cu", "space_group": "I4/mcm", "property": "a calculation that gave no result", "of": {"calculation": "magnetocrystalline anisotropy", "settings": {"functional": "r2SCAN", "self-consistent": false}}, "method": {"name": "magnetocrystalline anisotropy, for the crystal as relaxed in r²SCAN", "program": "dft"}, "caution": "The crystal's structure or ground state is in some doubt; see the notes after the results.", "structure": {"cell": {"a": 8.028, "c": 13.067}, "sites": [["La", "4c", 0, 0, 0], ["La", "16l", 0.1615, 0.6615, 0.1408], ["Ni", "8h", 0.383, 0.883, 0], ["Cu", "4a", 0, 0, 0.25]], "relaxed_in": "r²SCAN", "starting_structure": "a calculated one from the Alexandria database"}, "ground_state": {"method": "r²SCAN", "program": "dft", "energy_above_hull_meV_per_atom": 55, "magnetic_order": "ferromagnetic"}, "notes_on_the_results": {"notes": ["The anisotropy is not settled, since the spins' response to spin–orbit coupling could not be solved.", "The remaining notes are on the crystal's structure and ground state.", "DFT often gives a metal weak moments that the real one lacks, so this one's may not be real."]}, "run_times": {"this_calculation": ["r²SCAN single point with force-theorem magnetic anisotropy, stopped by an error (16 atoms, 5×5×5 k-mesh, spin-polarised): 2.3 min on 16 vCPUs (Intel Xeon)."]}}